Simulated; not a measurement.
{"formula": "Nb3Sn", "space_group": "Pm-3n", "property": "sound speeds, the Debye temperature, and rough estimates of the thermal conductivity", "method": {"name": "Christoffel's equation for sound, starting from the crystal as relaxed in vdW-DF-cx", "program": "VASP 6.6.1", "run_in": "vdW-DF-cx", "by_quantity": ["Debye temperature, longitudinal speed of sound, transverse speed of sound: vdW-DF-cx, from the elastic constants"], "in_general": "The elastic constants, from strained cells in the ground state's own method, give the speeds and the Debye temperature. Cahill's model gives the conductivity of a glass, and Slack's formula a rough one for the crystal, with no scattering calculated and the anharmonicity guessed from Poisson's ratio. In our test on 51 measured crystals, with r²SCAN's elastic constants, Slack's was typically off by a factor of 2.6, either way. The ground state's own program gives the stresses. Our own scripts fit the elastic constants to them, and apply the published formulas."}, "structure": {"cell": {"a": 5.265}, "sites": [["Nb", "6c", 0.25, 0, 0.5], ["Sn", "2a", 0, 0, 0]], "relaxed_in": "vdW-DF-cx", "starting_structure": "a measured one from the Crystallography Open Database"}, "values": {"longitudinal_sound_speed_of_a_polycrystal_in_km/s": 5.0, "shear_sound_speed_of_a_polycrystal_in_km/s": 2.01, "Debye_mean_of_the_sound_speeds_in_km/s": 2.27, "highest_sound_speed_in_any_direction_in_km/s": 5.12, "lowest_sound_speed_in_any_direction_in_km/s": 1.88, "acoustic_impedance_of_a_polycrystal_in_MRayl": 45.2, "Debye_temperature_from_the_elastic_constants_in_K": 257, "least_lattice_thermal_conductivity_at_300_K_by_Cahill's_model_in_W/(m_K)": 0.66, "lattice_thermal_conductivity_at_300_K_by_Slack's_formula_in_W/(m_K)": null}, "notes_on_the_results": {"notes": ["Sound, from the elastic constants by VASP's vdW-DF-cx: in a polycrystal 5.00 km/s lengthwise and 2.01 in shear, from a bulk modulus of 177 GPa, a shear modulus of 36.5 GPa and a density of 9.04 g/cm³. Its acoustic impedance is 45.2 MRayl.", "The three waves' speeds in km/s are 5.12, 1.88 and 1.88 along a. Over all directions they range from 1.88 to 5.12.", "Debye temperature: 257 K, from a mean speed of 2.27 km/s, which is over the single crystal's directions and weights the slowest waves most.", "Cahill's model gives 0.66 W/(m K) at 300 K for the conductivity that its lattice would have as a glass, which is roughly the least that it could have.", "In vdW-DF-cx it is a metal, whose electrons carry and scatter heat, so Slack's estimate is left out."]}, "run_times": {"this_calculation": ["The learned potential PET-OMat, finite-difference Hessian to precondition DFT's relaxation, 2 runs (8 atoms): 13 to 14 s each on 4 vCPUs (Intel Xeon).", "VASP, vdW-DF-cx relaxation in a fixed cell for the elastic constants, 2 runs (8 atoms, 13×13×13 k-mesh): 41 min (5 steps) and 47 min (6 steps) on 16 vCPUs (AMD EPYC).", "Together these used 23 vCPU-hours."]}}